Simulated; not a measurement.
{"formula": "Bi2Se3", "space_group": "Pnma", "property": "point defect", "of": {"defect": "N on Se's site", "site": ["Se", "4c", 0.2161, 0.25, 0.3027]}, "method": {"name": "r²SCAN+rVV10 supercell at one k-point, searched from several starting structures in PBEsol, corrected for its size, and set against HSE06's band edges", "program": "VASP 6.6.1, with our DFT code for the band edges and the permittivity, and pydefect 0.10.1 for the correction", "known_error": "Twenty-four acceptors' levels were 0.26 eV from measured ones on average, and mostly too deep; formation energies were 0.5 eV off for Schottky and Frenkel pairs, nearly all in halides, and a like calculation of neutral oxygen vacancies was 0.8 eV off."}, "notes": ["Charges from +3 to −1 were calculated, in a supercell of 60 atoms whose images lie 11.5 Å apart. There, at one mean-value k-point, away from Γ, VASP relaxed 17 defect structures with PBEsol, and then, with r²SCAN+rVV10, the best at each charge that the defect held. A relaxation stops, often at its first step in the second functional, once it is predicted to gain under 4 meV more in the first or 8 meV in the second, and that gain is counted. One that runs out of steps may have up to 50 meV left. The size correction (after Kumagai and Oba) uses a static permittivity of 19 to 109 by axis. Of three sites it is on the one that is lowest at a charge of −1, by 0.12 and 0.30 eV in PBEsol. Its other charges were started only there, and on another site its levels may differ.", "N₂ is taken as no richer than at 1000 K and 1 bar, and all else is at 0 K.", "The remaining notes are on the crystal's structure and ground state.", "A real form can lie above another if it is made at high pressure or temperature. DFT can also misrank two forms, as r²SCAN puts rutile above anatase, and hcp Co above bcc.", "Without spin–orbit coupling, the gap in r²SCAN+rVV10 of a compound of Pb, Bi or Po can be far wider than the real one, as it is in PbTe and Bi₂Te₃.", "With spin–orbit coupling a gap in r²SCAN+rVV10 is usually too narrow, so it needn't be nearer the real one than the gap without."], "caution": "Some of these results are doubtful; see the notes after them.", "values": {"host_band_gap_eV": 1.53, "stable_charges": null, "transition_levels": [{"charges": "+3/+2", "above_valence_band_eV": 0.13, "below_conduction_band_eV": 1.4}, {"charges": "+2/+1", "above_valence_band_eV": null, "below_conduction_band_eV": null}, {"charges": "+1/-1", "above_valence_band_eV": null, "below_conduction_band_eV": null}], "formation_energy_with_fermi_level_at_valence_band_top_eV": {"+3": 2.27, "+2": 2.39, "+1": null, "-1": 3.66}, "formation_energy_with_fermi_level_in_mid_gap_eV": null, "growth_for_these_energies": {"favours_the_defect": "most", "chemical_potentials_from_elements_at_0_K_eV": {"N": -1.03, "Se": -0.68}, "in_equilibrium_with": ["N₂ gas at 1000 K and 1 bar", "solid Bi₈Se₉ from the Materials Project"]}, "unpaired_electrons": {"+3": 0, "+2": 1, "+1": 0, "-1": 0}}, "structure": {"cell": {"a": 11.963, "b": 4.121, "c": 11.541}, "sites": [["Bi", "4c", 0.0147, 0.25, 0.171], ["Bi", "4c", 0.3449, 0.25, 0.9614], ["Se", "4c", 0.0534, 0.25, 0.633], ["Se", "4c", 0.2161, 0.25, 0.3027], ["Se", "4c", 0.3745, 0.25, 0.5531]], "relaxed_in": "r²SCAN+rVV10", "starting_structure": "a measured one from the Crystallography Open Database"}, "ground_state": {"method": "r²SCAN+rVV10", "program": "our DFT code", "energy_above_hull_meV_per_atom": 11, "magnetic_order": "none"}, "notes_on_the_results": {"notes": ["Aligned by the mean electrostatic potential, HSE06's valence-band top lies 0.19 eV below r²SCAN+rVV10's, and its conduction-band bottom 0.08 eV above r²SCAN+rVV10's, whose gap is 1.26 eV with the supercell's settings. These values leave out spin–orbit coupling, which narrows the ground state's gap by 0.48 eV. Unless it is said below, a deep level stays put while those edges move, so its depth changes by that edge's shift.", "At a charge of −1, it has 3 Bi at 2.23 Å and 1 Se at 3.45 Å, where Se had 3 Bi at 2.85 Å and 1 Se at 3.46 Å, and lies 0.6 Å off the site. At a charge of +2, with one unpaired electron and 57% of the atoms' spin on one N, it has 1 Se at 1.83 Å and 2 Bi at 2.40 Å, where Se had 3 Bi at 2.85 Å and 1 Se at 3.46 Å (of which 1 Bi is now 4.51 Å away), and lies 1.7 Å off the site. At a charge of +3, it has 1 Se at 1.78 Å and 2 Bi at 2.42 to 2.57 Å, where Se had 3 Bi at 2.85 Å and 1 Se at 3.46 Å (of which 1 Bi is now 4.83 Å away), and lies 1.8 Å off the site.", "That near the valence-band top, and at so high a charge, (+3/+2) may not lie in the gap at all, given the error of the correction for the cell's size.", "These further numbers aren't settled. The distortion that traps the hole costs 0.49 eV, so that its light would peak at 1.00 eV.", "The closed shell at a charge of +1 came out unstable beside a stable open one, from whose structure it wasn't started. So a lower form or spin of it may have been missed, and its energy and levels aren't settled. That charge may be the lowest in mid-gap, so the energy there isn't settled.", "These numbers aren't settled, and are only for information. The charges that came out stable are +3, +2 and −1. With the Fermi level at the valence-band top, the formation energy came out at 2.92 eV at a charge of +1. Counted from the valence-band top, the runs put the level (+2/−1) at 0.42 eV. In mid-gap the formation energy came out at 2.89 eV.", "With the Fermi level at the valence-band top, the formation energy is 3.61 eV at a charge of 0. By these runs that charge is never stable.", "The level (+3/+2) lies inside r²SCAN's own valence band, and would leave the gap if it moved with that edge to HSE06's. Its structure at a charge of +1 isn't described here, and may differ by bonds that are broken or made. Only the nearest neighbours are listed, so longer bonds may be left out.", "The remaining notes are on the crystal's structure and ground state.", "The crystal lies 11 meV per atom above another structure of this formula, a measured one (COD 9011965) in space group R-3m.", "The ground state's band edges weren't searched for again with spin–orbit coupling, so its gap with that may be too wide."]}, "run_times": {"this_property": ["Our DFT code, r²SCAN single point (20 atoms, 20 k-points): 21 s on 4 vCPUs (AMD EPYC).", "Our DFT code, r²SCAN single point (20 atoms, 84 k-points): 16 s on 16 vCPUs (AMD EPYC).", "Our DFT code, r²SCAN single point with band energies, 4 runs (20 atoms, 20 k-points): from 13 s (bands at 22 k-points) to 20 s (bands at 55 k-points) on 16 vCPUs (AMD EPYC), summing to 68 s.", "Our DFT code, r²SCAN single point with band energies (20 atoms, 32 k-points, bands at 4 k-points): 22 s on 4 vCPUs (AMD EPYC).", "Our DFT code, HSE06 single point with band energies (20 atoms, 32 k-points, bands at 5 k-points): 4.8 min on 32 vCPUs (AMD EPYC).", "Our DFT code, r²SCAN DFPT Γ-point phonons, permittivity and Born charges with their ground state (20 atoms, 40 k-points, further k-points of its own for the field's response): 4.8 min on 16 vCPUs (AMD EPYC).", "pydefect, finite-size charge corrections, 21 runs: 2 to 3 s each on 4 vCPUs, summing to 46 s.", "Its runs, timed or not, include those on the perfect crystal, and any on an element, but not those behind its hull of competing phases."]}}